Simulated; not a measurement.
{"formula": "BiGeF5", "space_group": "P1", "property": "Seebeck coefficient against doping and temperature", "of": {"carriers": "electrons"}, "method": {"name": "Boltzmann equation at a constant relaxation time, on HSE06's bands with spin–orbit coupling, as our own script fitted them to its levels and r²SCAN's", "program": "The DFT code and BoltzTraP2 26.3.1", "known_error": "In our only tests with gaps over 1 eV in r²SCAN, on three oxides and TiCoSb, whose gaps reach 2.2 eV, it fell short of all 14 measured coefficients, typically by a third."}, "notes": ["BoltzTraP2 interpolated the bands from 380 k-points that symmetry leaves distinct, and misses further points near the edges by about 1 meV.", "Each mass is that of one parabolic band with as many electrons and the same conductivity or Seebeck coefficient.", "The values without an axis are for grains of all orientations side by side. In so low a symmetry the axes are the conductivity's principal ones, which are found anew at each doping and temperature.", "While one sign of carrier conducts, the coefficient depends on how the relaxation time changes with energy, and not on its length. The second set of values has scattering in proportion to the density of states, which in doped crystals missed measurements by more, nearly always falling short, and sometimes had the wrong sign.", "The highest power factor is sought among the dopings of 10¹⁷ to 10²¹ per cm³ that give the coefficient the carriers' own sign, and leave the Fermi level within 0.5 eV of the gap.", "Doping only moves the Fermi level in the static crystal's bands, which is crude at 10²¹ per cm³. Phonon drag and polarons are left out, and whether the crystal can be so doped or so heated isn't calculated.", "The remaining notes are on the crystal's structure and ground state.", "Without spin–orbit coupling, the gap in r²SCAN of a compound of Pb, Bi or Po can be far wider than the real one, as it is in PbTe and Bi₂Te₃.", "With spin–orbit coupling a gap in r²SCAN is usually too narrow, so it needn't be nearer the real one than the gap without."], "caution": "The crystal's structure or ground state is in some doubt; see the notes after the results.", "structure": {"cell": {"a": 4.938, "b": 6.8, "c": 7.163, "alpha": 97.31, "beta": 107.9, "gamma": 93.8}, "sites": [["Bi", "1a", 0, 0, 0], ["Bi", "1a", 0.4874, 0.4942, 0.0231], ["Ge", "1a", 0.1819, 0.736, 0.4634], ["Ge", "1a", 0.7424, 0.2378, 0.561], ["F", "1a", 0.0941, 0.2777, 0.7887], ["F", "1a", 0.1046, 0.9684, 0.3376], ["F", "1a", 0.0682, 0.8384, 0.6738], ["F", "1a", 0.1177, 0.6597, 0.0518], ["F", "1a", 0.3078, 0.3032, 0.1862], ["F", "1a", 0.5937, 0.4268, 0.6988], ["F", "1a", 0.6308, 0.0429, 0.6954], ["F", "1a", 0.6102, 0.8367, 0.9966], ["F", "1a", 0.7506, 0.2293, 0.0717], ["F", "1a", 0.7841, 0.6256, 0.3326]], "relaxed_in": "r²SCAN", "starting_structure": "a calculated one from the Alexandria database"}, "values": {"net_doping_per_cm3": [1e+18, 1e+19, 1e+20, 1e+21], "seebeck_coefficient_microvolt_per_K": {"300 K": [-612, -414, -226, -71], "600 K": [-695, -497, -300, -112], "900 K": [-733, -534, -336, -141]}, "seebeck_coefficient_with_scattering_by_density_of_states_microvolt_per_K": {"300 K": [-529, -332, -152, -28], "600 K": [-637, -439, -245, -80], "900 K": [-696, -497, -301, -123]}, "seebeck_coefficient_by_axis_microvolt_per_K": {"best conducting": {"300 K": [-620, -422, -234, -76], "600 K": [-701, -503, -306, -115], "900 K": [-736, -538, -340, -142]}, "second": {"300 K": [-590, -393, -202, -41], "600 K": [-669, -471, -274, -110], "900 K": [-724, -526, -330, -155]}, "third": {"300 K": [-611, -414, -228, -79], "600 K": [-701, -503, -306, -93], "900 K": [-724, -526, -326, -111]}}, "conductivity_over_relaxation_time_1e18_per_ohm_m_s": {"300 K": [0.014, 0.14, 1.3, 9.4], "600 K": [0.0098, 0.098, 0.95, 7.4], "900 K": [0.0074, 0.074, 0.73, 6.0]}, "conductivity_over_relaxation_time_by_axis_1e18_per_ohm_m_s": {"best conducting": {"300 K": [0.027, 0.27, 2.6, 20], "600 K": [0.02, 0.2, 2.0, 16], "900 K": [0.016, 0.16, 1.5, 13]}, "second": {"300 K": [0.0095, 0.094, 0.86, 4.4], "600 K": [0.0054, 0.054, 0.51, 3.5], "900 K": [0.0037, 0.037, 0.36, 3.0]}, "third": {"300 K": [0.0051, 0.051, 0.47, 3.5], "600 K": [0.0037, 0.037, 0.36, 2.7], "900 K": [0.0029, 0.028, 0.28, 2.1]}}, "fermi_level_above_the_conduction_band_bottom_eV": {"300 K": [-0.12, -0.06, 0.01, 0.11], "600 K": [-0.3, -0.18, -0.06, 0.09], "900 K": [-0.51, -0.33, -0.15, 0.06]}, "conductivity_mass_in_electron_masses": {"300 K": [2.0, 2.0, 2.1, 3.0], "600 K": [2.9, 2.9, 3.0, 3.8], "900 K": [3.8, 3.8, 3.9, 4.7]}, "seebeck_mass_in_electron_masses": {"300 K": [2.5, 2.5, 2.6, 2.4], "600 K": [2.4, 2.4, 2.4, 2.1], "900 K": [2.1, 2.1, 2.1, 1.9]}, "highest_power_factor_over_relaxation_time_1e10_W_per_m_K2_s": {"300 K": 7.8, "600 K": 12, "900 K": 13}, "doping_at_that_power_factor_per_cm3": {"300 K": 3e+20, "600 K": 4e+20, "900 K": 6e+20}, "seebeck_coefficient_at_that_power_factor_microvolt_per_K": {"300 K": -154, "600 K": -186, "900 K": -189}, "gap_of_these_bands_eV": 4.19}, "ground_state": {"method": "r²SCAN", "program": "dft", "energy_above_hull_meV_per_atom": 47, "magnetic_order": "none"}, "notes_on_the_results": {"notes": ["The bands are r²SCAN's, corrected by a fit to HSE06's own levels at 40 k-points. Near the edges the fit misses a point that is left out of it by about 2 meV, on average.", "The bands have a gap of 4.19 eV, against a gap of 3.51 eV in r²SCAN with spin–orbit coupling.", "Within 0.3 eV of their bottom, the conduction bands have minima at a point near k = (−0.38, 0.48, 0.42) (2 valleys, in one spin–orbit branch). Here k is in the reciprocal axes of the conventional cell. Valleys with a barrier of under 15 meV between them count as one. Where the coupling parts the spins, a valley that is named for a point may lie beside it.", "The remaining notes are on the crystal's structure and ground state.", "The crystal's relaxation moved far from the starting structure."]}, "run_times": {"this_property": ["r²SCAN+SOC single point with band energies, 7 runs (14 atoms, 45 k-points): from 12 s (bands at 10 k-points) to 1.9 min (bands at 103 k-points) on 16 vCPUs, summing to 6.7 min.", "Gaussian-process model of a hybrid's correction to the bands, 3 runs: 2 s each on 4 vCPUs (Intel Xeon), summing to 6 s.", "HSE06+SOC single point with band energies, 2 runs (14 atoms, 16 k-points, light settings): 1.8 min (bands at 12 k-points) and 6.9 min (bands at 18 k-points) on 16 vCPUs.", "BoltzTraP2, band interpolation and Boltzmann transport (14 atoms, 8 bands, 380 irreducible k-points): 7 s on 4 vCPUs (Intel Xeon).", "BoltzTraP2, band interpolation and search for valleys (14 atoms, 8 bands, 380 irreducible k-points): 5 s on 4 vCPUs (Intel Xeon).", "Together these used 4.1 vCPU-hours."]}}